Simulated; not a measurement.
{"formula": "CaPdGa6", "space_group": "P4/mmm", "property": "relaxed structure and formation energy", "method": {"name": "r²SCAN", "program": "dft", "known_error": "On alloys and other crystals with few anions or none in our tests, it missed measured formation enthalpies by 0.05 eV per atom and volumes by 1.5% on average. Its competing phases and elements may have used one too. Put on one zero, their energies agreed within 0.13 meV per atom in nine of ten, but about one magnetic run in fifty ended in another state."}, "notes": ["A learned potential took the relaxation's first steps, and DFT finished it. No distortion of lower symmetry was looked for, except any that an order of spins or orbitals brings, so the crystal may be unstable against one.", "The hull is built from a list of measured and predicted phases of these elements, in the same method. Most of those were relaxed by a learned potential and then loosely by DFT, which in a few left the potential's cell as it was.", "In our tests the cohesive energies of 22 transition metals missed by 0.4 eV per atom on average, and a compound carries its elements' errors in proportion.", "The states at the Fermi level are averaged over about 0.1 eV.", "A label such as Ga1 counts that element's sites, in the structure's order.", "Our list of phases has no other structure of this formula, so none was compared."], "values": {"formation_energy_eV_per_atom": -0.453, "energy_above_hull_meV_per_atom": 0, "cohesive_energy_eV_per_atom": 3.35, "band_gap_eV": 0.0, "states_at_fermi_level_per_eV_per_atom": 0.26, "unenhanced_sommerfeld_coefficient_mJ_per_K2_per_mol_of_atoms": 0.62, "density_g_per_cm3": 6.25, "volume_Å3_per_atom": 18.77, "magnetic_order": "none", "dimensions_of_bonding": 3, "is_polar": false, "nearest_neighbours_Å": {"Ga–Ga": 2.42, "Pd–Ga": 2.56, "Ca–Ga": 3.28}, "neighbours": {"Ca": "16 Ga (8 at 3.28 and 8 at 3.42 Å)", "Pd": "8 Ga at 2.56 Å [cube]", "Ga1": "5 Ga (1 at 2.42 and 4 at 2.59 Å) and 4 Ca at 3.28 Å", "Ga2": "2 Pd at 2.56 Å, 7 Ga (2 at 2.59, 1 at 2.77 and 4 at 3.05 Å) and 2 Ca at 3.42 Å"}, "lowest_mixture_of_other_formulas": [{"formula": "Ca2PdGa10", "space_group": "I4/mmm", "share_of_atoms": 0.812, "formation_energy_eV_per_atom": -0.443, "structure_is_by_analogy": true}, {"formula": "Pd3Ga7", "space_group": "Im-3m", "share_of_atoms": 0.125, "formation_energy_eV_per_atom": -0.418, "structure_is_from": "the Materials Project"}, {"formula": "Pd2Ga3", "space_group": "P-3m1", "share_of_atoms": 0.062, "formation_energy_eV_per_atom": -0.538, "structure_is_by_analogy": true}], "energy_above_that_mixture_meV_per_atom": -7}, "structure": {"cell": {"a": 4.31, "c": 8.085}, "sites": [["Ca", "1a", 0, 0, 0], ["Pd", "1b", 0, 0, 0.5], ["Ga", "2h", 0.5, 0.5, 0.1499], ["Ga", "4i", 0, 0.5, 0.3286]], "relaxed_in": "r²SCAN", "before_relaxation": {"source": "a calculated one from the Open Quantum Materials Database", "space_group": "P4/mmm", "cell": {"a": 4.333, "c": 8.257}, "sites": [["Ca", "1a", 0, 0, 0], ["Pd", "1b", 0, 0, 0.5], ["Ga", "2h", 0.5, 0.5, 0.1483], ["Ga", "4i", 0, 0.5, 0.3275]]}}, "notes_on_the_results": {"notes": ["The formation energy is relative to fcc Ca, fcc Pd (ferromagnetic in r²SCAN, unlike the real metal; the moments lower it by about 10 meV per atom) and α-Ga.", "The relaxed crystal is itself among the listed phases, one from OQMD.", "No moments survive from a start with parallel spins."]}, "run_times": {"relaxation_and_ground_state": ["The learned potential PET-MAD, first guess at the structure, which DFT may not use (8 atoms): 14 s on 4 vCPUs (Intel Xeon).", "r²SCAN single point, 4 runs (8 atoms): from 7 s (192 k-points, light settings) to 14 s (576 k-points) on 4 vCPUs (AMD EPYC), summing to 42 s.", "r²SCAN relaxation (8 atoms, 294 k-points, 4 steps): 17 s on 4 vCPUs (AMD EPYC).", "r²SCAN relaxation (8 atoms, 576 k-points, 5 steps): 12 s on 16 vCPUs (AMD EPYC).", "r²SCAN single point with band energies (8 atoms, 294 k-points, bands at 158 k-points): 16 s on 4 vCPUs (AMD EPYC).", "Together these used 9.1 vCPU-minutes."]}}